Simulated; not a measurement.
{"formula": "Y3BiSe6", "space_group": "P2_1/m", "property": "Bader charges", "method": {"name": "r²SCAN+rVV10, with Bader's analysis of the density", "program": "our DFT code", "known_error": "In our tests on over 100 crystals, our DFT code's and VASP's mean charges of an element differed by 0.01 e in the median, and by about 0.3 e at most, in perchlorates, where our DFT code's match a calculation with all the electrons."}, "notes": ["Sites are numbered by element in the order of the structure's list, and are given only where an element's atoms differ by 0.05 e or more.", "A Bader charge is not an oxidation state: in a salt it's usually smaller, and in an alloy it also counts how the atoms share the space.", "Our own script averages the atoms' charges, and gives any maximum of the density on a bond between two like atoms of a non-metal or metalloid to those atoms.", "The values leave out spin–orbit coupling.", "The remaining notes are on the crystal's structure and ground state.", "Without spin–orbit coupling, the gap in r²SCAN+rVV10 of a compound of Pb, Bi or Po can be far wider than the real one, as it is in PbTe and Bi₂Te₃.", "With spin–orbit coupling a gap in r²SCAN+rVV10 is usually too narrow, so it needn't be nearer the real one than the gap without."], "caution": "The crystal's structure or ground state is in some doubt; see the notes after the results.", "structure": {"cell": {"a": 11.653, "b": 4.136, "c": 11.834, "beta": 109.4}, "sites": [["Y", "2e", 0.0693, 0.25, 0.1656], ["Y", "2e", 0.3404, 0.25, 0.9199], ["Y", "2e", 0.8298, 0.25, 0.505], ["Bi", "2e", 0.478, 0.25, 0.3141], ["Se", "2e", 0.0141, 0.25, 0.3814], ["Se", "2e", 0.1053, 0.25, 0.9371], ["Se", "2e", 0.3841, 0.25, 0.5297], ["Se", "2e", 0.5808, 0.25, 0.9068], ["Se", "2e", 0.6983, 0.25, 0.2542], ["Se", "2e", 0.764, 0.25, 0.7217]], "relaxed_in": "r²SCAN+rVV10", "starting_structure": "a calculated one from the Alexandria database"}, "values": {"mean_charges_e": {"Y": 1.96, "Bi": 1.22, "Se": -1.19}, "charges_of_unlike_sites_e": {"Se1": -1.28, "Se2": -1.34, "Se3": -0.9, "Se4": -1.22, "Se5": -1.15, "Se6": -1.22}, "mean_basin_volumes_Å3": {"Y": 15.3, "Bi": 23.4, "Se": 33.3}}, "ground_state": {"method": "r²SCAN+rVV10", "program": "our DFT code", "energy_above_hull_meV_per_atom": 29, "magnetic_order": "none"}, "notes_on_the_results": {"notes": ["The remaining notes are on the crystal's structure and ground state.", "The ground state's band edges weren't searched for again with spin–orbit coupling, so its gap with that may be too wide."]}, "run_times": {"this_property": ["Our DFT code, r²SCAN+rVV10 single point with Bader charges (20 atoms, 84 k-points): 23 s on 16 vCPUs (AMD EPYC)."]}}